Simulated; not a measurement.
{"formula": "BaSrMgWO6", "space_group": "F-43m", "property": "relaxed structure and formation energy", "method": {"name": "r²SCAN", "program": "dft", "known_error": "On oxides and halides in our tests, it missed measured formation enthalpies by 0.07 eV per atom and volumes by 1% on average. Its competing phases and elements may have used any of our builds. Put on one zero, their energies agreed within 0.13 meV per atom in nine of ten, but about one magnetic run in fifty ended in another state."}, "notes": ["A learned potential took the relaxation's first steps, and DFT finished it. No distortion of lower symmetry was looked for, except any that an order of spins or orbitals brings, so the crystal may be unstable against one.", "The values with spin–orbit coupling rest on a further run, with no atom moved. All the others leave it out.", "The hull is built from a list of measured and predicted phases of these elements, in the same method. Most of those were relaxed by a learned potential and then loosely by DFT, which in a few left the potential's cell as it was.", "In our tests the cohesive energies of 22 transition metals missed by 0.4 eV per atom on average, and a compound carries its elements' errors in proportion.", "Our list of phases has no other structure of this formula, so none was compared.", "The relaxed crystal is itself among the listed phases, one from the Materials Project.", "In a wide-gap oxide of Ti, V, Nb, Ta, Mo or W, the gap in r²SCAN is typically 0 to 15% below the measured edge of absorption, by our tests."], "structure": {"cell": {"a": 8.017}, "sites": [["Ba", "4a", 0, 0, 0], ["Sr", "4b", 0.5, 0.5, 0.5], ["Mg", "4c", 0.25, 0.25, 0.25], ["W", "4d", 0.75, 0.75, 0.75], ["O", "24g", 0.5101, 0.25, 0.25]], "relaxed_in": "r²SCAN", "before_relaxation": {"source": "a calculated one from the Materials Project", "space_group": "F-43m", "cell": {"a": 8.136}, "sites": [["Ba", "4a", 0, 0, 0], ["Sr", "4b", 0.5, 0.5, 0.5], ["Mg", "4c", 0.25, 0.25, 0.25], ["W", "4d", 0.75, 0.75, 0.75], ["O", "24g", 0.5092, 0.25, 0.25]]}}, "values": {"formation_energy_eV_per_atom": -3.003, "energy_above_hull_meV_per_atom": 11, "cohesive_energy_eV_per_atom": 6.06, "band_gap_eV": 3.32, "gap_is_direct": false, "least_direct_gap_eV": 3.38, "density_g_per_cm3": 6.82, "volume_Å3_per_atom": 12.88, "magnetic_order": "none", "formation_energy_with_spin_orbit_eV_per_atom": -2.998, "band_gap_with_spin_orbit_eV": 3.29, "least_direct_gap_with_spin_orbit_eV": 3.36, "dimensions_of_bonding": 3, "is_polar": false, "nearest_neighbours_Å": {"W–O": 1.92, "Mg–O": 2.09, "Ba–O": 2.84, "Sr–O": 2.84}, "neighbours": {"Ba": "12 O at 2.84 Å [BaO₁₂ cuboctahedron]", "Sr": "12 O at 2.84 Å [SrO₁₂ cuboctahedron]", "Mg": "6 O at 2.09 Å [MgO₆ octahedron]", "W": "6 O at 1.92 Å [WO₆ octahedron]", "O": "1 W at 1.92 Å, 1 Mg at 2.09 Å, 2 Sr at 2.84 Å and 2 Ba at 2.84 Å"}, "shortest_distances_of_other_pairs_Å": {"Ba–Mg": 3.47, "Ba–W": 3.47, "Sr–Mg": 3.47, "Sr–W": 3.47}, "lowest_mixture_of_other_formulas": [{"formula": "Ba2MgWO6", "space_group": "Fm-3m", "share_of_atoms": 0.5, "formation_energy_eV_per_atom": -3.009, "structure_is_from": "the Materials Project"}, {"formula": "Sr2MgWO6", "space_group": "I4/m", "share_of_atoms": 0.5, "formation_energy_eV_per_atom": -3.019, "structure_is_from": "the Materials Project"}], "energy_above_that_mixture_meV_per_atom": 11}, "notes_on_the_results": {"notes": ["Through its 12 O, Ba shares faces with 6 Sr, 4 Mg and 4 W, and corners with 12 Ba. Through its 12 O, Sr shares faces with 6 Ba, 4 Mg and 4 W, and corners with 12 Sr. Through its 6 O, Mg shares faces with 4 Ba and 4 Sr, and corners with 6 W. Through its 6 O, W shares faces with 4 Ba and 4 Sr, and corners with 6 Mg.", "The formation energy is relative to bcc Ba, fcc Sr (ferromagnetic in r²SCAN, unlike the real metal; the moments lower that metal by about 8 meV per Sr atom), hcp Mg, bcc W and O₂ molecules.", "No moments survive from a start with parallel spins.", "The band gap is indirect, from Γ to X. The least direct gap lies at X."]}, "run_times": {"relaxation_and_ground_state": ["r²SCAN single point, 3 runs (10 atoms): from 7 s (4×4×4 k-mesh, spin-polarised) to 10 s (7×7×7 k-mesh) on 4 vCPUs, summing to 24 s.", "r²SCAN relaxation (10 atoms, 4×4×4 k-mesh, 4 steps): 5 s on 4 vCPUs (Intel Xeon 6975P-C).", "r²SCAN single point with band energies, 2 runs (10 atoms, 4×4×4 k-mesh): 7 s (bands at 6 k-points) and 14 s (bands at 33 k-points) on 4 vCPUs (AMD EPYC).", "r²SCAN+SOC single point with band energies (10 atoms, 4×4×4 k-mesh, bands at 5 k-points): 18 s on 4 vCPUs (AMD EPYC).", "Together these used 4.5 vCPU-minutes."]}}